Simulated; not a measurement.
{"formula": "La2PdGe", "space_group": "Amm2", "property": "optical response and colour of a metal", "method": {"name": "r²SCAN", "program": "dft", "known_error": "In our tests on 21 metals, its reflectance near 633 nm missed the measured one by 4 percentage points in the median, but by 19 to 28 in copper, TiN and AuAl₂, and in an earlier test by 38 in VN."}, "notes": ["The spectrum is that of independent particles, without local fields or spin–orbit coupling. The free electrons' damping isn't calculated, but taken as 0.1 eV. The transitions between bands are smeared by 0.1 eV, and their lifetimes, which would smooth peaks and dips, are left out.", "A reflectance is a flat surface's at normal incidence, and the colour is that of its mirror reflection in daylight. They and ε are means over polarisations. The film is free-standing and has that mean ε, and the sunlight is AM1.5G. The sphere is far smaller than the wavelength, and a value for a range is a mean over photon energy.", "r²SCAN misplaces the f levels of La, so the transitions from or to them are unreliable.", "The lowest plasmon is taken as the first energy at which ε₁ rises through zero with an ε₂ under 2, or under 5 if that zero is sharp. The strongest peak of energy loss can lie far higher. Over 8 eV ε₁ often grazes zero, so the plasmon can be many eV wide, and another zero could have counted. Its energy hasn't been tested against measurement."], "values": {"unscreened_plasma_energy_of_free_electrons_eV": 1.83, "least_unscreened_plasma_energy_over_polarisations_eV": 1.04, "polarisation_of_plasmon_and_onset": "along b", "lowest_plasmon_eV": 12.64, "interband_onset_eV": null, "reflectance_percent": {"450 nm": 41, "550 nm": 47, "633 nm": 48, "650 nm": 49}, "permittivity_at_633_nm": {"ε1": 1.2, "ε2": 15}, "interband_ε2": {"0.5 eV": 43, "0.75 eV": 44, "1 eV": 32, "1.25 eV": 30, "1.5 eV": 22, "2 eV": 15, "3 eV": 12, "5 eV": 8.9}, "colour_CIELAB": {"L*": 74, "a*": 1, "b*": 5, "C*": 5}, "sunlight_absorbed_by_an_opaque_piece_percent": 48, "daylight_through_a_10_nm_film_percent": 32, "width_of_hyperbolic_range_eV": 0.0, "absorption_of_a_small_sphere_in_water_um2_per_um3": {"400 to 700 nm": 18, "700 to 1350 nm": 5.6}, "mean_interband_ε2_from_800_to_2500_nm": 35}, "structure": {"cell": {"a": 4.44, "b": 4.215, "c": 11.454}, "sites": [["La", "2a", 0, 0, 0], ["La", "2b", 0.5, 0, 0.2711], ["Pd", "2a", 0, 0, 0.714], ["Ge", "2b", 0.5, 0, 0.5593]], "relaxed_in": "r²SCAN", "starting_structure": "a guess, made by putting other elements into a known structure and scaling its cell"}, "ground_state": {"method": "r²SCAN", "program": "dft", "energy_above_hull_meV_per_atom": 33, "magnetic_order": "none"}, "notes_on_the_results": {"notes": ["The free electrons' plasma energy is 1.83 eV (1.8 along a, 2.4 along b and 1.0 along c). The plasmon is given for light polarised along b, where the crystal conducts best. That polarisation's ε₁ first rises through zero at 0.32 eV, but with an ε₂ of 48 that is too damped to count as a plasmon. The lowest zero that is sharp, or has little loss, is the plasmon at 12.64 eV.", "Up to 8 eV, the mean ε₂ of the transitions between bands has local peaks of 53 at 0.6 eV and 9.6 at 5.5 eV. For light polarised along b, the ε₂ of the transitions between bands is already over 1 at 0.3 eV, the lowest energy that is looked at, so no onset is given. A clear window, in which it stays under 1 just above the plasmon, is looked for only where the plasmon lies under 5 eV.", "At 633 nm, by axis, ε is −0.75 + 13i along a, 1.3 + 14i along b and 3.1 + 19i along c. Depending on the polarisation, it reflects 48% along a, 46% along b and 50% along c, a contrast of 4 points.", "Between 0.5 and 5 eV, a small sphere of it in water absorbs with its most prominent peak at 4.48 eV, where its cross-section for each volume is 57 μm² per μm³ and ε is −1.2 + 6.1i for the polarisation that absorbs most. The sphere's plasmon needs ε₁ near −3.5 and a small ε₂.", "From 1.02 eV to 2.79 eV, ε₁ is negative for one polarisation and positive for another, and that is the widest of several such stretches. But to count as hyperbolic it has to be larger in size than ε₂ in both, and no such range is 0.05 eV wide. Within that stretch it comes nearest at 1.37 eV, where ε is −9.1 + 25i along a, 7.8 + 22i along b and 1.6 + 30i along c."]}, "run_times": {"this_property": ["r²SCAN single point with independent-particle optics (4 atoms, 560 k-points, 140-point k-mesh for the optics, 87 bands, k·p interpolation between the k-points): 44 s on 4 vCPUs (AMD EPYC)."]}}